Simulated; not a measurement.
{"formula": "La5Ru3Al2", "space_group": "I2_13", "property": "orbital make-up of the electronic states", "method": {"name": "r²SCAN, with Löwdin's projections of the states", "program": "our DFT code", "known_error": "In our tests on 61 crystals, our DFT code and VASP agreed within 0.05 eV on a centre and 1 point on a share nine times in ten, but another choice of orbitals often changes a share by 10 to 60% of itself, and typically moves a centre by 0.1 eV, or by 0.3 for an early metal's d and 0.7 for a metal's p."}, "notes": ["Our DFT code projects the states on free atoms' orbitals, made orthogonal by Löwdin's method, and our own script averages over energy, so counts and shares are approximate.", "A shell's centre is the mean energy of the middle 80% of its filled states, over all its element's atoms, and its marks are the means around their 10% and 90% points. Its count includes its share of the bonds, so a formally empty shell has one too.", "Energies are from the Fermi level, and states are counted down to −12 eV, or −17 for La 5d and Al 3p. A shell may have gaps between its marks, so its centre is a mean and needn't be a level. Weight in a distant band can pull a mark far out, and the centre too.", "Densities of states are of both spins, and are converged to about 5%, except beside narrow peaks and in dips. Those at the Fermi level are averaged over about 0.1 eV, so beside a steep edge they take in its tail.", "The rest of the states lies in shells that aren't named, such as most elements' outer s, or in no orbital, as between the atoms. Most metals' empty p shells aren't projected on, so their neighbours' counts and shares take in part of that weight.", "The d shell of La is wide enough to take in part of the neighbours' states, so its weight in the filled states and at the Fermi level can be too high.", "The f shell of La is empty in the free atom, so its count is mixed in from other states, and its weight in the filled states and at the Fermi level depends much on the projection."], "values": {"filled_shells": {"La 5d": {"electrons_per_atom": 2.2, "centre_eV": -1.99, "lower_mark_eV": -4.0, "upper_mark_eV": -0.5}, "La 4f": {"electrons_per_atom": 0.2, "centre_eV": -1.53, "lower_mark_eV": -2.7, "upper_mark_eV": -0.3}, "Ru 4d": {"electrons_per_atom": 7.4, "centre_eV": -2.04, "lower_mark_eV": -2.9, "upper_mark_eV": -1.1}, "Al 3p": {"electrons_per_atom": 2.0, "centre_eV": -2.17, "lower_mark_eV": -3.9, "upper_mark_eV": -0.4}}, "states_at_the_fermi_level_per_eV_per_atom": 0.64, "mean_states_per_eV_per_atom_in_ranges_from_the_fermi_level": {"−1.5 to 0 eV": 0.72, "−0.3 to 0 eV": 0.62, "0 to 0.3 eV": 0.65, "0 to 1.5 eV": 0.84}, "shares_at_the_fermi_level_percent": {"La 5d": 43, "Ru 4d": 20, "Al 3p": 18, "La 4f": 6, "the rest": 14}, "states_at_the_fermi_level_per_eV_per_atom_of_its_element": {"La 5d": 0.56, "La 4f": 0.073, "Ru 4d": 0.42, "Al 3p": 0.57}}, "structure": {"cell": {"a": 9.952}, "sites": [["La", "8a", 0.1049, 0.1049, 0.1049], ["La", "12b", 0.4405, 0, 0.25], ["Ru", "12b", 0.8655, 0, 0.25], ["Al", "8a", 0.2924, 0.2924, 0.2924]], "relaxed_in": "r²SCAN", "starting_structure": "a calculated one from the Materials Project"}, "ground_state": {"method": "r²SCAN", "program": "our DFT code", "energy_above_hull_meV_per_atom": 0, "magnetic_order": "none"}, "notes_on_the_results": {"notes": ["Within 1.5 eV of the Fermi level the density of states, per eV and atom and averaged over about 0.1 eV, is highest (1.60) at the lower end of that range. Within 1.5 eV of the Fermi level it is lowest (0.48) at −0.55 eV."]}, "run_times": {"this_property": ["Our DFT code, r²SCAN single point with density of states (20 atoms, 5×5×5 k-mesh, 10×10×10 k-mesh for the density of states): 76 s on 16 vCPUs (AMD EPYC)."]}}